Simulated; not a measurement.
{"formula": "Ba2Fe2As4O11", "space_group": "I4/mcm", "property": "band gap and magnetic moments under pressure", "method": {"name": "r²SCAN+U (U = 2.5 eV on Fe), from cells of slightly less and more volume with the shape and atoms relaxed, at 0 K", "program": "dft", "known_error": "In our tests of r²SCAN on nine mostly stiff crystals without moments, the gap's dE/d ln V was on average 1.0 eV from the measured one and its dE/dP 7 meV per GPa, though a soft crystal's error per GPa can be many times that, and those tests say nothing of a magnet's slopes."}, "notes": ["The remaining notes are on the crystal's structure and ground state.", "In our tests on oxides, the gap in r²SCAN with a U missed measured ones by 0.5 eV on average, and was about as often too wide as too narrow.", "r²SCAN+U can choose the wrong magnetic order, or give one to a crystal that really has none."], "structure": {"cell": {"a": 8.694, "c": 16.225}, "sites": [["Ba", "8h", 0.1726, 0.6726, 0], ["Fe", "8f", 0, 0, 0.1396], ["As", "16l", 0.1363, 0.6363, 0.3353], ["O", "4a", 0, 0, 0.25], ["O", "8g", 0, 0.5, 0.1168], ["O", "32m", 0.0763, 0.2089, 0.103]], "relaxed_in": "r²SCAN+U (U = 2.5 eV on Fe)", "starting_structure": "a calculated one from the Open Quantum Materials Database"}, "values": {"gap_slope_with_pressure_meV_per_GPa": 35.8, "gap_slope_with_log_volume_eV": -2.1, "least_direct_gap_slope_with_log_volume_eV": -2.01, "log_moment_slope_with_log_volume": 0.05, "hydrostatic_bulk_modulus_GPa": 58.6}, "ground_state": {"method": "r²SCAN+U", "program": "dft", "energy_above_hull_meV_per_atom": 0, "band_gap_eV": 2.93, "magnetic_order": "antiferromagnetic"}, "notes_on_the_results": {"notes": ["With 2% less and more volume (steps of 0.02 in ln V), and the shape and atoms relaxed, in the same magnetic order, the pressure changes by +1.21 and −1.13 GPa, which is a bulk modulus of 58.6 GPa. Each 1% of volume changes a by 0.18% and c by 0.64%.", "The r²SCAN+U gap changes by +39 meV when squeezed and by −45 meV when stretched, so dE/d ln V is −2.10 eV and dE/dP is 35.8 meV per GPa.", "The least direct gap changes by +39 meV when squeezed and by −41 meV when stretched, so its dE/d ln V is −2.01 eV and its dE/dP is 34.3 meV per GPa.", "The integral of the spin density's size, which is 0.49 μB per atom, changes by −0.09% when squeezed and by +0.09% when stretched, so d ln m/d ln V is 0.05."]}, "run_times": {"this_property": ["r²SCAN+U relaxation in a fixed cell, 5 runs (76 atoms, 36 k-points, spin-polarised): from 83 s (2 steps) to 3.0 min (5 steps) on 16 vCPUs (Intel Xeon), summing to 11 min.", "r²SCAN+U single point with band energies, 3 runs (76 atoms, 36 k-points, spin-polarised): from 2.2 min (bands at 20 k-points) to 4.5 min (bands at 21 k-points) on 16 vCPUs (Intel Xeon), summing to 9.1 min.", "Together these used 5.5 vCPU-hours."]}}